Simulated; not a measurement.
{"step": "CH2OH* → CHOH* + H*", "face": "MnP-type RhSi(011)", "about": "Part of a network of reactions for the thermal atomic layer deposition of RhSi on itself. The slab was cut from the crystal at rev-vdW-DF2's lattice (a = 5.570, b = 3.107, c = 6.393 Å), and is 7.0 Å thick, with its lowest 50% of atoms held and Si outermost. In rev-vdW-DF2 it had the lowest surface energy of 38 endings of 9 low-index faces that aren't polar, each in its smallest cell, at chemical potentials midway between those of the film's equilibria with its two neighbouring solids. In rev-vdW-DF2's tests of this slab with Cl, CO and an adatom, a finer k-mesh than the energies' moved an energy of adsorption by up to 0.02 eV (1.2%), and more held layers by 0.05 eV (3.8%), where the percentages are of those energies' mean size. The film is taken to be this form of the crystal, though it may grow in another, or be amorphous.", "method": "Plane-wave PAW DFT in our DFT code. rev-vdW-DF2 made the structures and vibrations, from starts that learned potentials proposed, and r²SCAN+rVV10, optB88-vdW and RPBE are single points on those structures. optB88-vdW is close kin to rev-vdW-DF2, so their agreement shows little, and RPBE has no dispersion, so it binds large fragments too weakly. A star marks what is adsorbed. Each fragment is alone in its cell on a clean face, where a film that grows is crowded and rough. Energies are electronic, with no zero-point energy unless they say so. The slab is Rh48Si48, with its lowest 48 atoms held, in a cell of 1.58 nm² by 22.5 Å, with a dipole correction. Its k-mesh is 2×2 shifted for structures and 2×2 shifted for energies, which are extrapolated from a Gaussian smearing of 0.2 eV. Each energy had a search for lower electronic states. rev-vdW-DF2's also tested for a magnet, and the other methods have spin only where it found one. Wavenumbers are with the slab held still, so by the reduced mass the stretch of a bond to one of its atoms is too low, by up to about half where that atom is much the lighter. Reactants and products are each at their lowest found, and apart, from runs that aren't among those timed here. Atoms count as bonded within 1.22 times the sum of their covalent radii plus 0.1 Å, and hollows of different stacking aren't told apart.", "search": "The learned potential PET-MAD began 18 scans and 40 guesses with the bonds half made, and refined the lowest, which it also tried at 24 other places. Another learned potential climbed from 32 copies of the lowest tops. DFT tried 4 of the lowest paths, and a lower one may exist. Moves between sites and conformers are taken to be faster than the step. One calculator jumped between all these structures, which is the likely cause of any warning on its trajectory's energy.", "known_errors": ["Against 15 barriers of small molecules on Ru, Rh, Ir and NiAl, derived from measurements (three are those of functionals that match molecular beams, one of them RPBE), the mean absolute error was 0.41 eV (46% of the mean size) in rev-vdW-DF2, 0.50 (55%) in r²SCAN+rVV10, 0.35 (39%) in optB88-vdW and 0.16 (18%) in RPBE. On average rev-vdW-DF2 put the 7 from the gas 0.56 eV (77%) too low, the 5 splittings on the surface 0.29 eV (31%) too low and the 3 recombinations 0.28 eV (22%) too high. In rev-vdW-DF2, 29 differences between them of over 0.2 eV (0.87 on average) were 58% off, and 86% had the right sign. So rev-vdW-DF2 missed our pass mark (0.2 eV and 25%, with differences under 50% off and 85% right in sign). RPBE met it. Trends between faces are barely tested. No measured case had a halogen, a precursor or a large ligand, or was on Mo or a silicide.", "A random 162 steps were searched again on PET-MAD alone, about three times as hard and from another seed. In rev-vdW-DF2 its top was over 0.1 eV lower (about 14% of a typical barrier) in 24, and that much higher in 11. Only 10 of the lower ones were converged saddles that lead to the products, and those were at most 0.5 eV lower.", "As a test of the program alone, VASP made r²SCAN+rVV10 single points on the same structures for 1099 steps of smaller fragments without spin. Its barriers differed from our DFT code's by a mean 0.004 eV (0.6% of their mean size), and by at most 0.03."], "outcome": "The top is a saddle that was converged on DFT's forces, with a negative curvature along its mode. DFT relaxations from its two sides gave the structures before and after it. Those could stop at 0.05 eV/Å, so either may be a shelf and no true minimum.", "top_above_the_reactants_eV": {"rev-vdW-DF2": 0.81, "r²SCAN+rVV10": 0.86, "optB88-vdW": 0.88, "RPBE": 1.04, "range": "0.23 eV, 26% of their mean size (0.07 eV without RPBE)"}, "reaction_energy_eV": {"rev-vdW-DF2": 0.37, "r²SCAN+rVV10": 0.36, "optB88-vdW": 0.39, "RPBE": 0.53, "range": "0.17 eV, 41% of their mean size (0.03 eV without RPBE)", "signs": "agree"}, "rates": {"about": "By transition-state theory, at kT/h over the highest in free energy of the top and the two sides, with no tunnelling, diffusion or count of equivalent paths. Where two fragments meet, a constant is per site, and is to be multiplied by both coverages. The adsorbate's atoms vibrate harmonically on a rigid slab, with imaginary modes and those under 50 cm⁻¹ raised to that, which understates the entropy of what is loosely bound.", "°C": [200, 300, 400], "forward": {"rev-vdW-DF2_zero_point_change_to_the_top_eV": -0.16, "rev-vdW-DF2_prefactor_over_the_top_at_300_°C_per_s": "2.8e+12", "log10_rate_constant_per_s": {"rev-vdW-DF2": [5.4, 6.7, 7.6], "r²SCAN+rVV10": [4.9, 6.3, 7.2], "optB88-vdW": [4.6, 6.0, 7.0], "RPBE": [3.0, 4.7, 5.9], "range": [2.4, 2.0, 1.7], "range_without_RPBE": [0.8, 0.7, 0.6]}}, "backward": {"rev-vdW-DF2_zero_point_change_to_the_top_eV": -0.07, "rev-vdW-DF2_prefactor_over_the_top_at_300_°C_per_s": "1.4e+13", "log10_rate_constant_per_s": {"rev-vdW-DF2": [9.1, 9.8, 10.4], "r²SCAN+rVV10": [8.5, 9.4, 10.0], "optB88-vdW": [8.5, 9.4, 10.0], "RPBE": [8.4, 9.2, 9.9], "range": [0.7, 0.6, 0.5], "range_without_RPBE": [0.6, 0.4, 0.4]}}}, "in_rev-vdW-DF2": {"apart": {"CH2OH*": "C to 1 Si", "CHOH*": "C to 1 Rh and 1 Si", "H*": "H to 1 Si"}, "along_the_path": {"before": {"eV_against_the_top_on_the_structures_mesh": -0.8, "parting_C1–H2_Å": 1.11, "bonded": "C to 1 Si"}, "top": {"eV_against_the_top_on_the_structures_mesh": 0.0, "parting_C1–H2_Å": 1.9, "bonded": "C to 1 Si; H to 1 Rh"}, "after": {"eV_against_the_top_on_the_structures_mesh": -0.14, "parting_C1–H2_Å": 2.56, "bonded": "C to 1 Si; H to 2 Rh"}}, "at_the_top": {"bonds_to_the_slab_Å": {"C1–Si(s)": [1.88], "H2–Rh(s)": [1.64]}, "own_bonds_Å": {"C1–H3": 1.1, "C1–O4": 1.32, "O4–H5": 1.0}, "bader_charge_e": -0.5, "bader_charges_e": {"C1": 0.04, "H2": -0.08, "H3": 0.08, "O4": -1.08, "H5": 0.54}, "work_function_eV": {"clean": 4.84, "with_it": 4.69}, "d_band_centre_of_the_bonded_atoms_when_clean_eV": -2.06, "largest_move_of_a_slab_atom_Å": 0.2, "wavenumbers_cm-1": "353i 77 106 220 281 439 551 673 904 1169 1251 1376 1698 3019 3095", "structure_Å": "C1 0.00 0.00 1.74; H2 1.40 0.87 0.80; H3 0.09 0.82 2.46; O4 0.57 -1.11 2.18; H5 0.45 -1.83 1.49; Si(s) -1.06 0.09 0.19; Rh(s) 0.94 1.26 -0.73"}}, "run_times": ["a search for a fragment's poses with the learned potential PET-MAD (101 atoms): 244 s on 16 vCPUs (AMD EPYC).", "a search for a step's saddles with the learned potential PET-MAD (101 atoms): 1,156 s on 16 vCPUs (AMD EPYC).", "rev-vdW-DF2 search for a saddle and its ends in our DFT code, with the learned potential PET-MAD choosing the steps, 2 runs (101 atoms): 536 to 1,697 s each on 16 vCPUs (AMD EPYC, Intel Xeon).", "rev-vdW-DF2 relaxation of a slab in our DFT code (96 atoms): 34 s on 16 vCPUs (AMD EPYC).", "rev-vdW-DF2 single point on a slab in our DFT code, with a search for lower electronic states, 3 runs (96 to 101 atoms): 20 to 244 s each on 16 vCPUs (AMD EPYC).", "r²SCAN+rVV10 single point on a slab in our DFT code, with a search for lower electronic states, 2 runs (96 to 101 atoms): 98 to 118 s each on 16 vCPUs (AMD EPYC).", "optB88-vdW single point on a slab in our DFT code, with a search for lower electronic states, 2 runs (96 to 101 atoms): 34 s each on 16 vCPUs (AMD EPYC).", "RPBE single point on a slab in our DFT code, with a search for lower electronic states, 2 runs (96 to 101 atoms): 19 to 23 s each on 16 vCPUs (AMD EPYC).", "searches for saddles and their ends with a learned potential, and not DFT (101 atoms): 8 s on one shared H100.", "rev-vdW-DF2 force constants of an adsorbate by finite differences in our DFT code (101 atoms): 1,486 s on 16 vCPUs (Intel Xeon)."]}